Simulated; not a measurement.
{"formula": "Y6Pd2O", "space_group": "P2_1/c", "property": "relaxed structure and formation energy", "method": {"name": "r²SCAN", "program": "dft", "known_error": "On alloys and other crystals with few anions or none in our tests, it missed measured formation enthalpies by 0.05 eV per atom and volumes by 1.5% on average. Its competing phases and elements may have used any of our builds. Put on one zero, their energies agreed within 0.13 meV per atom in nine of ten, but about one magnetic run in fifty ended in another state."}, "notes": ["A learned potential took the relaxation's first steps, and DFT finished it. No distortion of lower symmetry was looked for, except any that an order of spins or orbitals brings, so the crystal may be unstable against one.", "The hull is built from a list of measured and predicted phases of these elements, in the same method. Most of those were relaxed by a learned potential and then loosely by DFT, which in a few left the potential's cell as it was.", "In our tests the cohesive energies of 22 transition metals missed by 0.4 eV per atom on average, and a compound carries its elements' errors in proportion.", "The states at the Fermi level are averaged over about 0.1 eV.", "A label such as Y1 counts that element's sites, in the structure's order.", "The formation energy is relative to hcp Y (ferromagnetic in r²SCAN, unlike the real metal; the moments lower that metal by about 40 meV per Y atom), fcc Pd (ferromagnetic in r²SCAN, unlike the real metal; the moments lower that metal by about 10 meV per Pd atom) and O₂ molecules.", "Our list of phases has no other structure of this formula, so none was compared."], "caution": "Some of these results are doubtful; see the notes after them.", "values": {"formation_energy_eV_per_atom": -1.115, "energy_above_hull_meV_per_atom": 26, "cohesive_energy_eV_per_atom": 5.09, "band_gap_eV": 0.0, "states_at_fermi_level_per_eV_per_atom": 0.84, "unenhanced_sommerfeld_coefficient_mJ_per_K2_per_mol_of_atoms": 1.98, "density_g_per_cm3": 5.81, "volume_Å3_per_atom": 24.2, "magnetic_order": "ferromagnetic", "kind_of_order_is_decided_in_this_method": false, "net_moment_μB_per_formula_unit": 1.1, "dimensions_of_bonding": 3, "is_polar": false, "nearest_neighbours_Å": {"Y–O": 2.44, "Y–Pd": 2.82}, "neighbours": {"Y1": "1 O at 2.47 Å, 2 Pd at 2.82 and 2.89 Å and 10 Y at 3.44 to 3.85 Å [1 more Pd at 3.80 Å]", "Y2": "1 O at 2.55 Å, 3 Pd (1 at 2.86, 1 at 2.94 and 1 at 3.50 Å) and 10 Y at 3.50 to 3.71 Å", "Y3": "1 O at 2.44 Å, 3 Pd (1 at 2.83, 1 at 2.94 and 1 at 3.29 Å) and 10 Y at 3.44 to 3.76 Å", "Pd": "8 Y at 2.82 to 3.50 Å", "O": "6 Y (2 at 2.44, 2 at 2.47 and 2 at 2.55 Å) [OY₆ octahedron]"}, "lowest_mixture_of_other_formulas": [{"formula": "Y3Pd", "space_group": "Pnma", "share_of_atoms": 0.741, "formation_energy_eV_per_atom": -0.481, "structure_is_from": "the Materials Project"}, {"formula": "Y2O3", "space_group": "Ia-3", "share_of_atoms": 0.185, "formation_energy_eV_per_atom": -3.871, "structure_is_from": "the Materials Project"}, {"formula": "YPd", "space_group": "Cmcm", "share_of_atoms": 0.074, "formation_energy_eV_per_atom": -0.921, "structure_is_from": "the Materials Project"}], "energy_above_that_mixture_meV_per_atom": 26}, "structure": {"cell": {"a": 6.428, "b": 6.993, "c": 11.436, "beta": 122.06}, "sites": [["Y", "4e", 0.1172, 0.0293, 0.2427], ["Y", "4e", 0.2345, 0.685, 0.0607], ["Y", "4e", 0.3695, 0.1782, 0.0577], ["Pd", "4e", 0.3088, 0.103, 0.7571], ["O", "2a", 0, 0, 0]], "relaxed_in": "r²SCAN", "before_relaxation": {"source": "a calculated one from the Alexandria database", "space_group": "P2_1/c", "cell": {"a": 6.464, "b": 7.016, "c": 11.497, "beta": 122.94}, "sites": [["Y", "4e", 0.1223, 0.0259, 0.244], ["Y", "4e", 0.2343, 0.6893, 0.058], ["Y", "4e", 0.3698, 0.1813, 0.0569], ["Pd", "4e", 0.3016, 0.098, 0.7528], ["O", "2a", 0, 0, 0]]}}, "notes_on_the_results": {"notes": ["The relaxed crystal is itself among the listed phases, one from Alexandria.", "The magnetic order is undecided, since the lowest states are too close to rank with confidence. DFT often gives a metal weak moments that the real one lacks, so this one's may not be real."]}, "run_times": {"relaxation_and_ground_state": ["The learned potential PET-MAD, first guess at the structure, which DFT may not use (18 atoms): 14 s on 4 vCPUs (AMD EPYC).", "r²SCAN single point (18 atoms, 24 k-points, spin-polarised): 94 s on 4 vCPUs (Intel Xeon).", "r²SCAN single point, 12 runs (18 atoms): from 11 s (72 k-points, light settings) to 2.8 min (245 k-points, spin-polarised) on 16 vCPUs (Intel Xeon), summing to 13 min.", "r²SCAN relaxation, 2 runs (18 atoms, 96 k-points): 44 s (6 steps) and 3.1 min (spin-polarised, 7 steps) on 16 vCPUs (Intel Xeon).", "r²SCAN single point with band energies (18 atoms, 245 k-points, bands at 164 k-points, spin-polarised): 3.5 min on 16 vCPUs (Intel Xeon).", "Together these used 5.7 vCPU-hours."]}}